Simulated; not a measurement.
{"material": "amorphous Si₂₅Sb₇Te₆₈", "nominal_atomic_percent": {"Sb": 7.0, "Si": 25.0, "Te": 68.0}, "how_its_cells_were_made": "A learned potential (a NEP) cooled 6 melts of about 100 atoms (starting temperature 1200 K) at 0.7 K/ps, under 0.3 GPa, and another, PET-MAD, annealed them. VASP, in r²SCAN+rVV10 without spin, then relaxed each glass's atoms and volume at 0 K. The melts were cooled under a load, which was chosen to bring six trial glasses near their measured densities. So fast a quench leaves more disorder than a real glass has, and the composition may really crystallise or unmix.", "cell": "Number 5 of 6. One cell's values scatter about the glass's.", "atoms_in_the_cell": {"Sb": 6, "Si": 25, "Te": 67}, "structure": {"method": "A learned potential's quench, last relaxed in r²SCAN+rVV10 by our DFT code.", "cubic_cell_side_angstrom": 15.254, "positions_angstrom": {"Sb": [[6.7, 8.0, 6.58], [1.88, 3.24, 12.2], [1.1, 9.42, 9.29], [0.4, 11.97, 15.24], [12.0, 1.85, 8.72], [4.44, 1.73, 8.14]], "Si": [[10.35, 0.46, 4.81], [14.94, 12.41, 11.29], [14.93, 2.75, 3.13], [10.89, 1.71, 1.4], [8.05, 11.05, 4.55], [5.69, 4.73, 6.58], [0.19, 8.81, 4.89], [8.2, 3.62, 0.27], [4.73, 14.26, 10.88], [8.5, 0.32, 10.43], [13.81, 9.11, 3.28], [4.57, 9.17, 9.89], [12.02, 10.88, 11.27], [9.67, 13.37, 7.01], [5.05, 5.16, 8.88], [11.77, 7.26, 10.46], [2.34, 4.88, 0.57], [10.69, 2.73, 12.83], [13.71, 7.54, 7.24], [8.57, 10.13, 1.52], [4.13, 3.72, 14.79], [1.76, 8.68, 1.49], [1.1, 14.61, 2.82], [10.9, 3.54, 2.83], [10.21, 8.84, 13.76]], "Te": [[0.47, 4.89, 14.14], [10.23, 5.4, 9.77], [9.59, 2.83, 4.84], [2.8, 8.27, 11.39], [14.49, 1.71, 12.05], [11.16, 9.43, 9.37], [12.99, 3.52, 6.65], [7.01, 10.08, 14.81], [4.48, 6.66, 5.52], [10.12, 11.07, 6.09], [11.83, 15.13, 2.85], [2.6, 5.6, 9.32], [5.61, 13.56, 8.61], [9.54, 5.29, 1.66], [6.04, 11.43, 5.93], [2.69, 0.82, 4.07], [8.09, 5.52, 6.53], [0.9, 13.74, 13.09], [14.31, 10.02, 6.84], [3.62, 6.99, 1.14], [3.2, 1.52, 14.08], [5.95, 3.55, 10.65], [11.52, 8.08, 3.73], [8.56, 1.17, 0.72], [3.47, 9.82, 7.72], [2.52, 13.23, 1.32], [6.38, 7.39, 9.43], [8.26, 2.17, 8.82], [12.08, 7.33, 13.01], [8.14, 14.61, 5.43], [6.7, 15.23, 12.17], [11.86, 14.72, 6.68], [10.48, 0.35, 12.05], [15.05, 0.95, 1.34], [13.3, 11.63, 3.03], [3.25, 14.46, 7.26], [12.32, 2.6, 14.76], [2.33, 3.53, 7.42], [15.01, 13.24, 4.52], [14.11, 6.66, 9.6], [11.4, 7.05, 6.44], [0.28, 6.48, 5.85], [8.88, 13.19, 9.42], [1.74, 4.29, 2.96], [14.26, 10.14, 12.25], [2.18, 9.83, 3.75], [2.7, 0.39, 10.36], [7.98, 7.68, 13.85], [14.63, 7.89, 1.23], [15.03, 1.87, 5.55], [4.34, 13.75, 4.75], [10.97, 9.51, 0.87], [2.34, 9.99, 14.7], [12.68, 13.13, 10.37], [13.2, 4.57, 2.9], [5.66, 2.47, 5.57], [5.92, 4.06, 1.26], [10.07, 11.19, 12.83], [14.61, 0.88, 9.41], [6.1, 10.68, 11.22], [4.1, 12.24, 12.33], [12.31, 3.85, 11.12], [8.63, 4.19, 13.06], [7.83, 8.73, 3.48], [4.48, 5.13, 12.72], [8.4, 12.45, 2.48], [1.33, 12.21, 9.44]]}}, "density": {"method": "The volume that VASP's r²SCAN+rVV10 gave after the learned potential's quench.", "known_error": "It was about 4% under the measured density in 32 chalcogenide glasses and films.", "g_per_cm3": 4.67}, "thermal_conductivity": {"method": "Calculated by the harmonic theory of Allen and Feldman, in r²SCAN+rVV10 without spin, by our plane-wave PAW DFT code. That relaxed the cell's atoms again at its volume, to 0.003 eV/Å, and found its force constants by perturbation theory, at 300 eV and Γ. They were interpolated to 4×4×4 wavevectors, with the long-ranged forces of the Born charges. A mode's diffusivity sums its couplings to the others by the heat flux, and we gave that sum's delta function a Gaussian's standard deviation of 0.32 meV, which is four spacings of the lower half of the modes. The modes have Bose–Einstein statistics, and the structure is frozen at every temperature. Anharmonicity, the long free paths of sound waves, any electrons' heat and a film's interfaces are left out.", "known_error": "It usually reads low, and it failed its check on changes. For about 35 chalcogenide glasses and films at room temperature, it gave a median of about 0.75 of the measured value, and 0.6 to 1.15 for eight in ten. Most bulk selenides read about 0.7, as did Ge₂Sb₂Te₅, the best-measured film, while one laboratory's films and two Te-rich glasses mostly read high. It followed the changes among bulk Ge–Ga–Se glasses, but among like tellurides it did worse than assuming none. Other temperatures are unchecked, and many such glasses soften or crystallise below 600 K.", "at_300_k_w_per_m_k": 0.122, "along_x_y_and_z_at_300_k_w_per_m_k": [0.114, 0.117, 0.134], "by_temperature_w_per_m_k": {"100 K": 0.111, "150 K": 0.116, "200 K": 0.119, "250 K": 0.121, "300 K": 0.122, "400 K": 0.123, "500 K": 0.123, "600 K": 0.123}}, "dielectric_response": {"method": "Perturbation theory in r²SCAN+rVV10 by our DFT code, on one shifted k-point, with the ions' part from the harmonic modes at Γ. One soft mode can dominate that part in a cell.", "known_error": "These weren't checked against measurements, and defect levels in a quenched cell's gap can inflate them. In 99 chalcogenide cells the electronic constant was a median 6% above that of a method in VASP, and the static one 9%. In this cell, the program warned that the k-points may be too few for this response.", "electronic_dielectric_constant": 10.6, "static_dielectric_constant": 20.8, "mean_born_charges_e": {"Sb": 2.9, "Si": 1.97, "Te": -1.0}}, "run_times": ["r²SCAN+rVV10 relaxation, perturbation theory with a field and Allen–Feldman sums in our DFT code (98 atoms): 2,558 s on 16 vCPUs (AMD EPYC)."]}